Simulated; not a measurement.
{"title": "Later ligand exchange, on hydroxylated anatase TiO₂(001), with 4.7 terminal OH per nm²: first Ti(NMe₂)₄ binds at O–H and loses NMe₂ as HNMe₂; and in this step the grafted group loses NMe₂ as HNMe₂ to another O–H", "sort": "later ligand exchange", "process": "Steps of this sort occur in a precursor's half-cycle of atomic layer deposition. These molecules and this surface are one of many combinations that were calculated for comparison, and need not be a working process.", "equation": "O–H* + O–Ti(NMe₂)₃* → (O)₂Ti(NMe₂)₂* + HNMe₂", "notation": "A star marks what is bound to the surface. The atoms before a grafted atom count the surface's hydrogens that its ligands have taken, and it may be bonded to more. NMe₂ is dimethylamido.", "surface": "hydroxylated anatase TiO₂(001), with 4.7 terminal OH per nm², carrying the product of O–H* + Ti(NMe₂)₄ → O–Ti(NMe₂)₃* + HNMe₂. Its Ti atom is bonded to one O of the face's own", "molecules": ["Ti(NMe₂)₄, tetrakis(dimethylamido)titanium (TDMAT)", "HNMe₂, dimethylamine"], "series": [{"series": "on several surfaces: first Ti(NMe₂)₄ binds at X–H and loses NMe₂ as HNMe₂; and in this step the grafted group loses NMe₂ as HNMe₂ to another X–H", "what_changes": "the surface", "here": "hydroxylated anatase TiO₂(001), with 4.7 terminal OH per nm²"}, {"series": "on hydroxylated anatase TiO₂(001), with 4.7 terminal OH per nm²: first TiL₄ binds at O–H and loses L as HL; and in this step the grafted group loses L as HL to another O–H", "what_changes": "the ligand L", "here": "NMe₂"}, {"series": "on hydroxylated anatase TiO₂(001), with 4.7 terminal OH per nm²: first a precursor of Ti binds at O–H and loses NMe₂ as HNMe₂; and in this step the grafted group loses NMe₂ as HNMe₂ to another O–H", "what_changes": "the rest of the precursor", "here": "Ti(NMe₂)₄"}, {"series": "on hydroxylated anatase TiO₂(001), with 4.7 terminal OH per nm²: Ti(NMe₂)₄ loses one NMe₂ after another, the first as it arrives from the gas", "what_changes": "the number of ligands already lost", "here": 1}], "method": {"slab": "The slab was cut from the bulk crystal, with 4 trilayers, of which the lowest 2 are held. Split water has opened every third row of its Ti–O–Ti bridges, at places that were sought with the learned potential PET-MAD and ranked in r²SCAN+rVV10. Its back has the same ending, which is held too. The cell has r²SCAN+rVV10's own lattice constants. The spacing of the opened rows is this cell's, and the slab leaves out the real clean face's reconstruction. One OH in six gives no hydrogen bond. For this record DFT relaxed all but the 63 held atoms of the slab's 153 (Ti₃₇C₆H₂₉N₃O₇₈), in a periodic cell of 11.33 by 11.33 Å at 90° (1.28 nm²) that is 30 Å high.", "dft": "Plane-wave PAW DFT in our DFT code, with a cutoff of 540 eV (around which the plane waves fade out), a 2×2 mesh of k-points shifted from Γ by 0.5 and 0.5 of a step, Gaussian smearing of 0.01 eV and a dipole correction. Each gas is one molecule in a box, at the same cutoff. Structures were converged on r²SCAN+rVV10's own forces, to 0.03 eV/Å unless a doubt says otherwise, by our optimiser, in which a learned potential only chooses the next point. Each energy is then a single point with a search for lower electronic states, magnetic ones included. The values in HSE06-D3(BJ), rev-vdW-DF2 and RPBE are such single points on r²SCAN+rVV10's structures, and not those methods' own minima or saddles. RPBE has no dispersion term, so can put a state that dispersion binds, as it does a large adsorbed molecule, far too high.", "search": "Paths were searched with the potential PET-MAD (PET-MAD-S 1.6, learned from r²SCAN without spin), with D3(BJ) added. From 30 choices of reacting atoms it relaxed 224 poses with the bonds half made, tried to climb from 32 of them to saddles, and drove the bonds from 20 other starts, and found 25 paths, repeats included. The choices were of these sorts: at an OH bonded to one Ti, with that group's own hydrogen; at an OH bonded to one Ti, with the proton of a neighbour, an OH bonded to one Ti; at an O atom bonded to three Ti, with the proton of a neighbour, an OH bonded to one Ti; at an O atom bonded to two Ti, with the proton of a neighbour, an OH bonded to one Ti. A second learned potential made 184 further searches for saddles. The path that is given began as the second potential's proposal. 5 of the lowest paths were then tried in DFT. The record gives one that runs downhill from the gas if there is one, and otherwise the lowest, preferring those without side reactions. Each saddle has a negative curvature in DFT, and was followed down on both sides. A lower path, or another reaction altogether, may exist.", "zero_point_terms": "They are harmonic, from the vibrations of 16 atoms at and around the reacting bonds, with all the others held. Each is for r²SCAN+rVV10's own states, and needn't suit a method whose value is between others.", "warnings": "The optimiser's points go through the program's interface for dynamics, which can warn of a trajectory's energy whenever the search jumps to an unrelated structure. A real change of electronic state at a given structure shows against its single point, and is then listed as a doubt."}, "known_errors": ["This sort of step missed our check against measurements. Against 4 measured apparent activation energies, of silanes with silica's OH and of water with Al–CH₃, with zero-point terms added, r²SCAN+rVV10 was off by 0.27 eV on average (31% of their mean size), and too low in 2. On the same structures the error was 0.26 eV (30%) in HSE06-D3(BJ), 0.28 eV (33%) in rev-vdW-DF2, 0.48 eV (56%) in RPBE. Of 5 differences over 0.3 eV between those cases, r²SCAN+rVV10 had the right sign in 3, and was off by 0.45 eV (55%) on average. One reference was measured in supercritical CO₂, and one is our slope through two measured rates. No barrier of a metal precursor, or on a nitride, was checked. As a rough test of energies, one molecule's ligand exchanges in r²SCAN+rVV10 released this share of a whole cycle's measured heat, which includes the film's condensation: 72% for Al₂O₃.", "In 97 random steps of this kind, searched with one potential, a second search with twice the tries found a path more than 0.1 eV lower, or one with no barrier, in 16, where barriers averaged 0.9 eV. Three slower ones hadn't ended, and neither search can find a mechanism that wasn't among its routes.", "On our structures, mostly of non-metals, VASP's single points repeated 133 of r²SCAN+rVV10's barriers to 0.008 eV on average (1% of their mean size), and 159 reaction energies to 0.012 eV (1%). A finer k-mesh moved such values by under 0.01 eV on average (under 1%), and by 0.17 eV at most.", "Energies are electronic ones, extrapolated to no smearing, with no zero-point, thermal or entropy terms and no spin–orbit coupling. They hold for this slab and coverage, and the slab's size wasn't varied for this case."], "doubts": ["Some of these results are doubtful; see the notes after them."], "reacting_bonds": {"site_and_mechanism": "at an OH bonded to one Ti, with that group's own hydrogen", "bonds_to_form": ["H123–N137", "Ti126–O115"], "bonds_to_break": ["O115–H123"], "bonds_free_to_break_or_stay": ["Ti126–N137"]}, "outcome": "Two saddles were found on the path. The path's largest rise is from the path's end to the products apart.", "values": [{"quantity": "barrier", "definition": "The energy of saddle 2 less that of intermediate 2. It's the path's largest rise from a minimum to a later saddle.", "eV": {"r²SCAN+rVV10": 0.06, "HSE06-D3(BJ)": 0.1, "rev-vdW-DF2": 0.07, "RPBE": 0.12}, "agreement": "The slab's 3 methods with dispersion span 0.04 eV.", "zero_point_term_to_add_eV": {"r²SCAN+rVV10": -0.01}}, {"quantity": "reverse barrier", "definition": "The energy of saddle 1 less that of the path's end. It's the largest such rise on the way back from the path's end. In HSE06-D3(BJ) and RPBE, another of the path's saddles or minima gives a larger value, which is the one given.", "eV": {"r²SCAN+rVV10": 0.37, "HSE06-D3(BJ)": 0.29, "rev-vdW-DF2": 0.28, "RPBE": 0.13}, "agreement": "The slab's 3 methods with dispersion span 0.09 eV, or 24% of r²SCAN+rVV10's value.", "zero_point_term_to_add_eV": {"r²SCAN+rVV10": -0.15}}, {"quantity": "largest rise", "definition": "Each method's own largest rise from one state to a later one, between the reactants and the products, among the states that it calculated. In r²SCAN+rVV10 it's from the path's end to the products apart.", "eV": {"r²SCAN+rVV10": 0.34, "HSE06-D3(BJ)": 0.23, "rev-vdW-DF2": 0.25, "RPBE": 0.12}, "agreement": "The slab's 3 methods with dispersion span 0.11 eV, or 32% of r²SCAN+rVV10's value.", "zero_point_term_to_add_eV": {"r²SCAN+rVV10": -0.09}}, {"quantity": "reaction energy", "definition": "The energy of the products apart less that of the surface before the step. It's negative where the step releases energy. The surface after was relaxed from this path's end, and may not be in its lowest form.", "eV": {"r²SCAN+rVV10": -0.1, "HSE06-D3(BJ)": -0.11, "rev-vdW-DF2": -0.09, "RPBE": -0.59}, "agreement": "The slab's 3 methods with dispersion agree on the sign, and span 0.02 eV. RPBE, without dispersion, has the same sign as r²SCAN+rVV10.", "zero_point_term_to_add_eV": {"r²SCAN+rVV10": -0.01}}, {"quantity": "reaction energy to the lowest product found", "definition": "The same equation's energy, to the lowest product of a separate search over sites and conformers, which a learned potential proposed and DFT relaxed. No path to that product was calculated. This case's series take this value. Its route or site, before it relaxed: at an OH bonded to one Ti, with the proton of a neighbour, an OH bonded to one Ti. In it O115 is bonded to Ti103, Ti126 and Ti107; O116 is bonded to H123 and Ti105; H123 is bonded to O116; Ti126 is bonded to O119, N146, O115, N137 and O117. It's the lower of the two in r²SCAN+rVV10, but in HSE06-D3(BJ), rev-vdW-DF2 and RPBE the product of the plain reaction energy lies lower.", "eV": {"r²SCAN+rVV10": -0.16, "HSE06-D3(BJ)": 0.09, "rev-vdW-DF2": 0.04, "RPBE": 0.28}, "agreement": "The slab's 3 methods with dispersion disagree on the sign, and span 0.25 eV, or 156% of r²SCAN+rVV10's value. RPBE, without dispersion, has the opposite sign to r²SCAN+rVV10."}, {"quantity": "reaction energy before anything leaves", "definition": "The energy of the path's end less that of the surface before the step.", "eV": {"r²SCAN+rVV10": -0.44, "HSE06-D3(BJ)": -0.32, "rev-vdW-DF2": -0.34, "RPBE": 0.01}, "agreement": "The slab's 3 methods with dispersion agree on the sign, and span 0.12 eV, or 27% of r²SCAN+rVV10's value.", "zero_point_term_to_add_eV": {"r²SCAN+rVV10": 0.08}}, {"quantity": "desorption energy of what leaves", "definition": "The energy of the products apart less that of the path's end. It includes the surface's relaxation afterwards, and no barrier to it was searched for.", "eV": {"r²SCAN+rVV10": 0.34, "HSE06-D3(BJ)": 0.22, "rev-vdW-DF2": 0.25, "RPBE": -0.6}, "agreement": "The slab's 3 methods with dispersion agree on the sign, and span 0.12 eV, or 35% of r²SCAN+rVV10's value. RPBE, without dispersion, has the opposite sign to r²SCAN+rVV10.", "zero_point_term_to_add_eV": {"r²SCAN+rVV10": -0.09}}], "rate_constants": {"about": "log₁₀ of rates in s⁻¹ over one saddle at one site, by harmonic transition-state theory. Each takes its method's energies, and r²SCAN+rVV10's quantum vibrations of the atoms that the zero-point terms cover, with those under 50 cm⁻¹ raised to that. The spread is that of the methods with dispersion. It isn't the whole error, since tunnelling, other paths, anharmonic motion and the other atoms' entropy are left out. None is given where a barrier is too low for the theory, or from a molecule that the method binds by under 3kT. They haven't been checked against measurements, and aren't rates of growth or etching.", "tables": [{"of": "Backwards from the path's end over saddle 1. The molecule can desorb instead, so this doesn't rank gases by how readily they react. In RPBE another saddle or minimum gives a larger rise, so there the step is probably slower.", "rates": [{"celsius": 100, "log10_per_second": {"r²SCAN+rVV10": 9.8, "HSE06-D3(BJ)": 11.2, "rev-vdW-DF2": 11.0, "RPBE": null}, "spread_in_decades": 1.4}, {"celsius": 200, "log10_per_second": {"r²SCAN+rVV10": 10.5, "HSE06-D3(BJ)": 11.6, "rev-vdW-DF2": 11.4, "RPBE": null}, "spread_in_decades": 1.1}, {"celsius": 300, "log10_per_second": {"r²SCAN+rVV10": 10.9, "HSE06-D3(BJ)": null, "rev-vdW-DF2": 11.7, "RPBE": null}}, {"celsius": 400, "log10_per_second": {"r²SCAN+rVV10": 11.3, "HSE06-D3(BJ)": null, "rev-vdW-DF2": null, "RPBE": null}}]}]}, "notes": ["Where two minima follow each other on the path, the saddle between them wasn't located. They can differ in conformation or in bonding."], "states": {"about": "All of these are r²SCAN+rVV10's, unless a key names another method. An atom's number is its place in the cell, and a bonded neighbour is any atom within about 1.3 times the sum of the covalent radii, which at a saddle can be a mere contact. Energies count from the surface before the step, with any arriving gas far away. An imaginary wavenumber is from DFT's curvature along a direction that the optimiser's model gave, so its size is a lower limit. A slab's gap and edges are those of the whole thin slab at its k-points, surface states and underside included, so they aren't the material's own. Those points omit Γ, so they can overstate even the slab's gap, and serve only to compare states. Where a molecule has no bound empty level, its LUMO is a state of its box. The dipole is the whole cell's, and is positive where its positive end is on top.", "in_order": [{"state": "the surface before the step", "is": "a minimum", "energy_eV": 0.0, "lengths_Å": {"H123–N137": 4.07, "Ti126–O115": 4.38, "O115–H123": 0.98, "Ti126–N137": 1.88}, "bonded_neighbours_Å": {"O115": "H123 0.98, Ti103 1.85", "H123": "O115 0.98", "Ti126": "N146 1.88, N128 1.88, N137 1.88, O119 1.95", "N137": "C136 1.44, C138 1.45, Ti126 1.88"}, "bader_charges_e": {"O115": -1.18, "H123": 0.62, "Ti126": 2.07, "N137": -1.21}, "gap_eV": {"r²SCAN+rVV10": 1.12, "HSE06-D3(BJ)": 2.07}, "band_edges_from_the_vacuum_eV": {"r²SCAN+rVV10": {"highest_filled": -5.37, "lowest_empty": -4.25}, "HSE06-D3(BJ)": {"highest_filled": -6.0, "lowest_empty": -3.93}}, "dipole_e_Å": 0.47}, {"state": "the path's start", "is": "a minimum", "energy_eV": -0.07, "lengths_Å": {"H123–N137": 1.62, "Ti126–O115": 3.68, "O115–H123": 1.04, "Ti126–N137": 1.97}, "bonded_neighbours_Å": {"O115": "H123 1.04, Ti103 1.80", "H123": "O115 1.04", "Ti126": "N146 1.87, N128 1.87, N137 1.97, O119 1.88", "N137": "C136 1.46, C138 1.47, Ti126 1.97"}, "bader_charges_e": {"O115": -1.18, "H123": 0.6, "Ti126": 2.1, "N137": -1.22}, "gap_eV": {"r²SCAN+rVV10": 1.58, "HSE06-D3(BJ)": 2.53}, "dipole_e_Å": 0.8}, {"state": "saddle 1", "is": "a saddle", "energy_eV": -0.07, "lengths_Å": {"H123–N137": 1.46, "Ti126–O115": 3.64, "O115–H123": 1.1, "Ti126–N137": 2.0}, "angles_deg": {"O115–H123–N137": 175, "Ti126–N137–H123": 103, "H123–O115–Ti126": 29, "N137–Ti126–O115": 43}, "imaginary_wavenumber_per_cm": 190, "bonded_neighbours_Å": {"O115": "H123 1.10, Ti103 1.78", "H123": "O115 1.10", "Ti126": "O119 1.86, N146 1.87, N128 1.87, N137 2.00", "N137": "C136 1.46, C138 1.47, Ti126 2.00"}, "bader_charges_e": {"O115": -1.16, "H123": 0.59, "Ti126": 2.1, "N137": -1.21}, "gap_eV": {"r²SCAN+rVV10": 1.76, "HSE06-D3(BJ)": 2.72}, "dipole_e_Å": 0.9}, {"state": "intermediate 1", "is": "a minimum", "energy_eV": -0.34, "lengths_Å": {"H123–N137": 1.04, "Ti126–O115": 3.68, "O115–H123": 1.81, "Ti126–N137": 2.14}}, {"state": "intermediate 2", "is": "a minimum", "energy_eV": -0.36, "lengths_Å": {"H123–N137": 1.03, "Ti126–O115": 3.67, "O115–H123": 2.55, "Ti126–N137": 2.16}, "bonded_neighbours_Å": {"O115": "Ti103 1.68", "H123": "N137 1.03", "Ti126": "O119 1.82, N146 1.86, N128 1.87, N137 2.16", "N137": "H123 1.03, C138 1.48, C136 1.48, Ti126 2.16"}, "bader_charges_e": {"O115": -1.04, "H123": 0.45, "Ti126": 2.1, "N137": -1.15}, "gap_eV": {"r²SCAN+rVV10": 2.29, "HSE06-D3(BJ)": 3.29}, "dipole_e_Å": 1.22}, {"state": "saddle 2", "is": "a saddle", "energy_eV": -0.3, "lengths_Å": {"H123–N137": 1.03, "Ti126–O115": 2.92, "O115–H123": 2.37, "Ti126–N137": 2.18}, "angles_deg": {"O115–H123–N137": 112, "Ti126–N137–H123": 101, "H123–O115–Ti126": 57, "N137–Ti126–O115": 68}, "imaginary_wavenumber_per_cm": 39, "bonded_neighbours_Å": {"O115": "Ti103 1.70", "H123": "N137 1.03", "Ti126": "O119 1.83, N128 1.87, N146 1.88, N137 2.18", "N137": "H123 1.03, C138 1.48, C136 1.48, Ti126 2.18"}, "bader_charges_e": {"O115": -1.07, "H123": 0.46, "Ti126": 2.11, "N137": -1.16}, "gap_eV": {"r²SCAN+rVV10": 1.88, "HSE06-D3(BJ)": 2.85}, "dipole_e_Å": 1.12}, {"state": "the path's end", "is": "a minimum", "energy_eV": -0.44, "lengths_Å": {"H123–N137": 1.02, "Ti126–O115": 2.13, "O115–H123": 2.13, "Ti126–N137": 2.3}, "bonded_neighbours_Å": {"O115": "Ti103 1.77, Ti126 2.13", "H123": "N137 1.02", "Ti126": "N128 1.88, N146 1.93, N137 2.30, O119 1.89, O115 2.13", "N137": "H123 1.02, C136 1.47, C138 1.48, Ti126 2.30"}, "bader_charges_e": {"O115": -1.16, "H123": 0.43, "Ti126": 2.15, "N137": -1.12}, "gap_eV": {"r²SCAN+rVV10": 1.25, "HSE06-D3(BJ)": 2.18}, "dipole_e_Å": 0.88}, {"state": "the surface after the step", "is": "a minimum", "lengths_Å": {"Ti126–O115": 1.89}, "bonded_neighbours_Å": {"O115": "Ti103 1.82, Ti126 1.89", "Ti126": "N146 1.86, N128 1.88, O119 1.89, O115 1.89"}, "bader_charges_e": {"O115": -1.17, "Ti126": 2.13}, "gap_eV": {"r²SCAN+rVV10": 1.39, "HSE06-D3(BJ)": 2.34}, "band_edges_from_the_vacuum_eV": {"r²SCAN+rVV10": {"highest_filled": -5.56, "lowest_empty": -4.17}, "HSE06-D3(BJ)": {"highest_filled": -6.18, "lowest_empty": -3.84}}, "dipole_e_Å": 0.53}, {"state": "the leaving gas", "is": "a molecule of C₂H₇N", "lengths_Å": {"H123–N137": 1.01}, "bonded_neighbours_Å": {"H123": "N137 1.01", "N137": "H123 1.01, C138 1.45, C136 1.45"}, "bader_charges_e": {"H123": 0.34, "N137": -1.03}, "homo_lumo_gap_eV": {"r²SCAN+rVV10": 5.15, "HSE06-D3(BJ)": 5.6}}]}, "structures": {"about": "Positions in Å of the reacting groups and the atoms that hold them, with the vacuum along +z. The slab is periodic in its plane, so two bonded atoms may be printed a cell apart. The minima and saddles are r²SCAN+rVV10's.", "the path's start": "Ti103 3.76 6.12 15.52; O115 3.86 5.12 17.02; O119 7.41 5.09 17.03; H123 4.44 5.45 17.81; Ti126 7.04 5.38 18.85; N128 7.18 3.79 19.83; C136 4.28 5.51 20.15; N137 5.19 6.02 19.13; C138 5.06 7.47 18.98; H139 4.37 4.43 20.24; H140 3.24 5.75 19.88; H141 4.48 5.97 21.13; H142 5.73 7.85 18.21; H143 4.03 7.73 18.69; H144 5.28 7.99 19.92; N146 8.25 6.59 19.60", "saddle 1": "Ti103 3.76 6.12 15.54; O115 3.88 5.13 17.02; O119 7.41 5.07 17.02; H123 4.48 5.48 17.87; Ti126 7.03 5.34 18.82; N128 7.16 3.75 19.80; C136 4.26 5.46 20.11; N137 5.15 5.98 19.07; C138 5.05 7.44 18.98; H139 4.30 4.37 20.14; H140 3.22 5.76 19.90; H141 4.53 5.85 21.10; H142 5.71 7.82 18.20; H143 4.03 7.73 18.71; H144 5.31 7.91 19.93; N146 8.23 6.56 19.58", "saddle 2": "Ti103 3.80 6.12 15.58; O115 4.11 5.20 16.97; O119 7.26 5.16 17.01; H123 4.61 7.39 17.73; Ti126 6.49 5.82 18.54; N128 5.97 4.49 19.76; C136 3.85 7.06 19.56; N137 4.99 7.39 18.68; C138 5.43 8.79 18.89; H139 3.46 6.08 19.27; H140 3.06 7.81 19.44; H141 4.17 7.04 20.60; H142 6.32 8.99 18.30; H143 4.64 9.48 18.60; H144 5.66 8.95 19.95; N146 7.88 6.76 19.37", "the path's end": "Ti103 3.83 6.12 15.56; O115 4.29 5.25 17.03; O119 7.11 5.11 16.95; H123 3.86 7.08 18.02; Ti126 5.93 5.62 18.33; N128 5.75 4.21 19.57; C136 3.38 6.70 19.93; N137 4.34 7.17 18.92; C138 4.61 8.61 19.04; H139 3.07 5.68 19.68; H140 2.50 7.35 19.98; H141 3.86 6.69 20.91; H142 5.43 8.89 18.38; H143 3.72 9.19 18.77; H144 4.88 8.87 20.06; N146 7.25 6.68 19.24"}, "notes_on_the_results": {"doubts": ["The prepared surface is metastable. In r²SCAN+rVV10 the step before also gave a product 0.73 eV lower, in which a further proton or ligand had moved.", "The step draws O119 and O115, which are to hold Ti126, from 4.1 to 3.1 Å apart. Its energies include any strain of that, and may be far lower at a closer pair.", "The barrier counts from intermediate 2, in which a bond has already changed, and which lies 0.36 eV below the surface from which the reaction energy counts."]}, "run_times": ["search for the lowest product with the learned potential PET-MAD and D3(BJ), 2 runs (153 to 163 atoms): 810 to 1,181 s each on 16 vCPUs (AMD EPYC, Intel Xeon).", "first guesses at the step's saddles with the learned potential PET-MAD and D3(BJ), 2 runs (153 to 163 atoms): 971 to 1,195 s each on 16 vCPUs (AMD EPYC).", "relaxations with a learned potential, and not DFT, 2 runs (143 to 153 atoms): 23 to 48 s each on one shared H100.", "checks of the proposed structures with the learned potential PET-MAD and D3(BJ), 3 runs (153 to 163 atoms): 94 to 366 s each on 8 vCPUs (AMD EPYC, Intel Xeon).", "r²SCAN+rVV10 relaxation in our DFT code, with the learned potential PET-MAD choosing the steps, 12 runs (126 to 153 atoms): 74 to 566 s each on 16 vCPUs (AMD EPYC).", "r²SCAN+rVV10 single point in our DFT code, with a search for lower electronic states, 18 runs (126 to 153 atoms): 214 to 1,123 s each on 16 vCPUs (AMD EPYC, Intel Xeon).", "r²SCAN+rVV10 relaxation of a molecule in our DFT code, with the learned potential PET-MAD choosing the steps (37 atoms): 52 s on 16 vCPUs (AMD EPYC).", "r²SCAN+rVV10 single point of a molecule in our DFT code, with a search for lower electronic states (37 atoms): 44 s on 16 vCPUs (AMD EPYC).", "search for the step's paths with the learned potential PET-MAD and D3(BJ) (153 atoms): 9,563 s on 16 vCPUs (AMD EPYC).", "searches for saddles and their ends with a learned potential, and not DFT, 3 runs (153 atoms): 24 to 413 s each on one shared H100.", "turning groups about their bonds, with no energies: 4 s on 4 vCPUs (AMD EPYC).", "r²SCAN+rVV10 search for saddles and their ends in our DFT code, with the learned potential PET-MAD choosing the steps (153 atoms): 7,313 s on 16 vCPUs (AMD EPYC).", "r²SCAN+rVV10 relaxation of a molecule in our DFT code, with the learned potential PET-MAD choosing the steps, 2 runs (10 atoms): 26 to 33 s each on 8 vCPUs (AMD EPYC).", "r²SCAN+rVV10 single point of a molecule in our DFT code, with a search for lower electronic states, 2 runs (10 atoms): 25 to 31 s each on 8 vCPUs (AMD EPYC).", "rev-vdW-DF2 single point in our DFT code, with a search for lower electronic states, 2 runs (143 to 153 atoms): 175 to 424 s each on 16 vCPUs (AMD EPYC).", "RPBE single point in our DFT code, with a search for lower electronic states, 2 runs (143 to 153 atoms): 179 s each on 16 vCPUs (AMD EPYC).", "HSE06-D3(BJ) single point in our DFT code, with a search for lower electronic states, 2 runs (143 to 153 atoms): 36 to 39 s each on one H200.", "ωB97M-V single point in our DFT code, with a search for lower electronic states (143 atoms): 121 s on one H200.", "rev-vdW-DF2 single point of a molecule in our DFT code, with a search for lower electronic states (10 atoms): 20 s on 8 vCPUs (AMD EPYC).", "RPBE single point of a molecule in our DFT code, with a search for lower electronic states (10 atoms): 13 s on 8 vCPUs (AMD EPYC).", "HSE06-D3(BJ) single point of a molecule in our DFT code, with a search for lower electronic states (10 atoms): 24 s on 8 vCPUs (AMD EPYC).", "rev-vdW-DF2 single points on 6 structures in our DFT code, with a search for lower electronic states (153 atoms): 1,388 s on 16 vCPUs (AMD EPYC).", "RPBE single points on 6 structures in our DFT code, with a search for lower electronic states (153 atoms): 1,166 s on 16 vCPUs (AMD EPYC).", "HSE06-D3(BJ) single points on 6 structures in our DFT code, with a search for lower electronic states (153 atoms): 230 s on one H200.", "r²SCAN+rVV10 force constants by finite differences in our DFT code, 7 runs (143 to 153 atoms): 1,092 to 3,776 s each on 16 vCPUs (AMD EPYC, Intel Xeon).", "r²SCAN+rVV10 force constants by finite differences in our DFT code (10 atoms): 162 s on 8 vCPUs (AMD EPYC)."]}